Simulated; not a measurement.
{"formula": "VAgAl", "space_group": "P4/nmm", "property": "plasma frequency and Fermi velocity", "method": {"name": "r²SCAN", "program": "The DFT code and BoltzTraP2 26.3.1", "known_error": "In our tests on 28 metals, its plasma frequencies missed the measured ones by 13% in the median and were mostly too high, most of all in the magnets Fe and FeSn, at 1.7 and 2.6 times the measured."}, "notes": ["BoltzTraP2 interpolated the bands from 216 irreducible k-points. The sums over the Fermi surface are at 300 K, without spin–orbit coupling. The plasma frequency is Drude's, unscreened. All electrons are taken to have one mean free path λ, which isn't calculated. Correlations that make electrons heavier are left out."], "structure": {"origin_choice": 2, "cell": {"a": 3.121, "c": 9.331}, "sites": [["V", "2c", 0.25, 0.25, 0.0599], ["Ag", "2c", 0.25, 0.25, 0.3969], ["Al", "2c", 0.25, 0.25, 0.7721]], "relaxed_in": "r²SCAN", "starting_structure": "a calculated one from the Alexandria database"}, "values": {"plasma_frequency_eV": 4.6, "rms_fermi_velocity_1e5_m_per_s": 5.46, "resistivity_times_mean_free_path_1e-16_ohm_m2": 14.1, "lowest_plasma_frequency_eV": 1.72, "highest_plasma_frequency_eV": 5.5, "resistivity_times_mean_free_path_along_best_axis_1e-16_ohm_m2": 9.92, "resistivity_times_mean_free_path_along_worst_axis_1e-16_ohm_m2": 85.3}, "ground_state": {"method": "r²SCAN", "program": "dft", "energy_above_hull_meV_per_atom": 66, "magnetic_order": "none"}, "notes_on_the_results": {"notes": ["The plasma frequency is 5.50 eV in the ab plane and 1.72 along c, with a root mean square of 4.60. On their own k-mesh, these sums have 0.41 states per eV and atom at the Fermi level.", "The resistivity times λ is 9.92 × 10⁻¹⁶ Ω m² in the ab plane and 85.3 along c, with a harmonic mean of 14.1."]}, "run_times": {"this_property": ["r²SCAN single point with band energies, 3 runs (6 atoms, 486 k-points): from 12 s (bands at 90 k-points) to 20 s (bands at 320 k-points) on 4 vCPUs (AMD EPYC), summing to 47 s.", "BoltzTraP2, band interpolation and Boltzmann transport, 2 runs (6 atoms, 4 bands): 4 s (90 irreducible k-points) and 5 s (216 irreducible k-points) on 4 vCPUs (AMD EPYC).", "Together these used 3.7 vCPU-minutes."]}}